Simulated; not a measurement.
{"material": "amorphous Hf₄₁Al₃₉Si₂₀ oxynitride with 45% N", "family": "amorphous high-κ oxides", "design": {"base": "Hf", "second": "Si", "second_percent": 20, "third": "Al", "third_percent": 39, "fourth": null, "fourth_percent": 0, "nitrogen": 45}, "nominal_atomic_percent": {"Al": 15.77, "Hf": 16.58, "N": 26.81, "O": 32.76, "Si": 8.09}, "method": "One cell of this glass, which learned potentials quenched from the melt and DFT then relaxed. One cell's values scatter about the glass's. Springs kept the hot anions from pairing. So fast a quench leaves more disorder than a real glass has, and the composition may really crystallise or unmix. VASP then calculated the cells in r²SCAN+rVV10 at one k-point, without spin. A cell counts as relaxed if no force is over 0.15 eV/Å. A learned potential proposes how the ions follow a strain or a field, and directions in which it slides are pinned. That can leave one cell's modulus a fifth too high. The moduli are Voigt's averages, an upper bound. Neighbours are counted within 1.32 times the cation's usual distance to its three nearest anions, and their means are over the cations. The mean bond length averages each kind of bond's median. The formation energy is from the elements' crystals and molecules, whose runs had their own cutoff and k-meshes, with no correction. The electrons' responses are plain r²SCAN's. The spectrum is of independent electrons on a finer mesh, with the empty bands raised by HSE06's shift. Tauc's line is fitted where α is 30,000 to 200,000 per cm, and no gap is given where it ends well below the cells' lowest transitions. The index is at 633 nm, from ε∞ in a finite field, with that spectrum's dispersion.", "check_against_measurements": {"summary": "Against measurements on dense films and bulk glasses of oxides and oxynitrides, this method's mean error, and its root-mean-square error in a change, were: density 1% low and 5% (45 cases); Young's modulus 18% low and 21% (29 cases); index 1% high and 3% (34 cases); dielectric constant κ 3% low and 37% (76 cases); Tauc gap 13% low and 23% (31 cases, and 1 with no value). Over amorphous materials of all sorts, they were 1% high and 2% for 50 bond lengths, and 1% high and 13% for 53 coordination numbers. No formation energy or thermal conductivity was compared.", "properties": {"density": {"bar": "met", "least_change_taken_as_resolved": "12%"}, "Young's modulus": {"bar": "missed, with an error in a change of 21% (23% among films), against a bar of 11% and 64% for predicting no change", "least_change_taken_as_resolved": "26%"}, "refractive index": {"bar": "missed, with an error in a change of 4.1% among films, against a bar of 3.5% and 19% for predicting no change", "least_change_taken_as_resolved": "7%"}, "dielectric constant κ": {"bar": "missed, with an error in a change of 37% (45% among films), against a bar of 15% and 90% for predicting no change", "least_change_taken_as_resolved": "57%"}, "Tauc gap": {"bar": "missed, with an error in a change of 23%, against a bar of 9% and 39% for predicting no change", "least_change_taken_as_resolved": "26%"}, "mean bond length": {"bar": "missed, with an error in a change of 2.7% among films, against a bar of 2% and 22% for predicting no change", "least_change_taken_as_resolved": "4%"}, "mean coordination number": {"bar": "missed, with an error in a change of 13% (15% among films), against a bar of 10% and 69% for predicting no change", "least_change_taken_as_resolved": "17%"}}}, "atoms_in_the_cell": {"Al": 15, "Hf": 17, "N": 27, "O": 32, "Si": 8}, "density_g_per_cm3": 6.488, "youngs_modulus_gpa": 166.363, "mean_coordination": 5.0, "mean_bond_length_angstrom": 1.983, "formation_energy_ev_per_atom": -2.433, "static_dielectric_constant": 16.015, "refractive_index": 2.136, "tauc_gap_ev": 4.074, "bulk_modulus_gpa": 136.048, "shear_modulus_gpa": 64.174, "electronic_dielectric_constant": 4.374, "hse06_gap_between_levels_at_gamma_ev": 3.951, "failures": [], "structure_from_the_learned_potential": {"cubic_cell_side_angstrom": 10.543, "positions_angstrom": {"Al": [[0.59, 1.652, 3.244], [9.343, 10.299, 4.308], [2.004, 0.04, 5.475], [4.219, 10.211, 3.308], [7.24, 9.147, 2.184], [3.094, 6.447, 8.259], [10.278, 8.069, 2.68], [1.264, 2.97, 0.913], [3.567, 3.136, 9.008], [4.052, 4.95, 3.674], [3.272, 9.722, 8.553], [8.438, 0.545, 7.282], [8.891, 9.279, 9.412], [5.384, 8.213, 7.535], [5.486, 2.42, 1.919]], "Hf": [[6.292, 0.489, 9.818], [2.465, 8.656, 0.547], [0.441, 5.023, 3.527], [8.613, 2.678, 9.918], [2.467, 7.462, 5.086], [9.569, 2.851, 5.963], [5.732, 7.737, 0.102], [3.389, 5.065, 0.846], [8.209, 6.121, 8.824], [10.533, 5.948, 6.536], [10.293, 6.266, 0.369], [6.925, 5.24, 2.157], [0.966, 0.897, 8.731], [7.608, 5.182, 5.753], [0.682, 4.105, 8.956], [2.246, 3.668, 6.077], [5.785, 7.558, 4.134]], "N": [[8.018, 9.397, 7.762], [8.311, 0.919, 5.419], [0.565, 0.175, 4.381], [2.386, 8.013, 9.034], [0.077, 9.539, 8.954], [1.349, 5.041, 0.221], [5.088, 9.591, 8.755], [1.592, 5.499, 5.205], [5.098, 4.249, 2.187], [6.077, 7.0, 8.701], [9.783, 4.198, 7.511], [9.112, 4.763, 10.151], [4.023, 6.785, 4.014], [4.016, 5.019, 9.157], [7.137, 3.158, 6.011], [4.073, 3.759, 5.073], [6.791, 4.556, 8.182], [9.447, 4.878, 4.993], [0.111, 2.337, 10.068], [8.496, 6.753, 6.849], [7.249, 2.343, 0.905], [7.464, 1.77, 8.37], [3.058, 2.847, 0.258], [2.562, 0.11, 10.005], [6.664, 5.768, 4.134], [2.05, 2.763, 8.004], [3.895, 7.18, 0.722]], "O": [[10.051, 1.348, 7.324], [8.831, 8.78, 5.133], [6.698, 7.406, 2.075], [9.758, 6.342, 2.34], [4.313, 1.523, 3.234], [5.895, 9.543, 3.341], [0.621, 8.142, 1.116], [8.367, 3.962, 2.644], [6.337, 5.61, 0.111], [0.719, 2.931, 4.849], [6.827, 2.018, 3.39], [3.263, 9.519, 4.666], [2.834, 1.606, 5.446], [9.313, 1.397, 2.854], [6.434, 9.543, 0.697], [3.399, 10.046, 1.772], [4.881, 1.215, 0.701], [2.519, 4.931, 2.682], [1.824, 5.355, 7.651], [10.468, 6.784, 8.771], [0.956, 7.636, 3.809], [5.442, 1.229, 5.446], [3.873, 7.378, 6.917], [8.921, 9.263, 2.697], [8.315, 0.222, 10.144], [6.369, 8.207, 6.029], [5.012, 2.483, 8.209], [2.224, 10.338, 7.253], [8.48, 7.678, 10.194], [0.946, 7.867, 6.709], [0.404, 3.339, 2.411], [1.754, 1.393, 1.811]], "Si": [[4.212, 2.117, 4.796], [6.927, 1.762, 5.04], [5.649, 5.4, 9.106], [8.043, 8.355, 6.453], [3.123, 1.067, 0.784], [6.49, 2.963, 7.654], [0.819, 8.193, 8.336], [8.137, 2.394, 2.368]]}}, "structure_relaxed_by_dft": {"cubic_cell_side_angstrom": 10.524, "positions_angstrom": {"Al": [[0.599, 1.657, 3.259], [9.324, 10.292, 4.289], [2.002, 0.026, 5.471], [4.212, 10.203, 3.297], [7.229, 9.151, 2.15], [3.084, 6.428, 8.248], [10.23, 8.043, 2.702], [1.27, 2.997, 0.956], [3.552, 3.117, 9.012], [4.084, 4.924, 3.664], [3.258, 9.7, 8.54], [8.415, 0.537, 7.277], [8.87, 9.283, 9.4], [5.363, 8.191, 7.49], [5.492, 2.431, 1.908]], "Hf": [[6.248, 0.512, 9.758], [2.442, 8.651, 0.546], [0.466, 5.079, 3.521], [8.614, 2.638, 9.869], [2.476, 7.411, 5.083], [9.539, 2.847, 5.949], [5.742, 7.755, 0.065], [3.396, 5.083, 0.869], [8.176, 6.103, 8.81], [10.504, 5.933, 6.542], [10.249, 6.27, 0.387], [6.983, 5.252, 2.103], [0.965, 0.908, 8.734], [7.578, 5.184, 5.706], [0.687, 4.123, 8.973], [2.257, 3.65, 6.08], [5.783, 7.569, 4.084]], "N": [[7.998, 9.369, 7.747], [8.298, 0.916, 5.416], [0.573, 0.147, 4.364], [2.376, 7.992, 9.012], [0.084, 9.514, 8.959], [1.335, 5.046, 0.284], [5.073, 9.557, 8.737], [1.618, 5.465, 5.228], [5.125, 4.265, 2.175], [6.042, 6.977, 8.648], [9.759, 4.166, 7.532], [9.079, 4.751, 10.155], [4.036, 6.75, 4.007], [3.993, 4.996, 9.138], [7.09, 3.154, 5.968], [4.097, 3.748, 5.076], [6.759, 4.537, 8.148], [9.449, 4.856, 5.007], [0.132, 2.34, 10.077], [8.472, 6.729, 6.832], [7.249, 2.37, 0.897], [7.423, 1.76, 8.315], [3.053, 2.851, 0.277], [2.569, 0.109, 9.994], [6.708, 5.807, 4.071], [2.039, 2.752, 8.008], [3.9, 7.195, 0.708]], "O": [[10.012, 1.351, 7.357], [8.817, 8.767, 5.111], [6.689, 7.42, 2.031], [9.645, 6.34, 2.333], [4.306, 1.531, 3.219], [5.886, 9.554, 3.3], [0.621, 8.122, 1.156], [8.354, 3.945, 2.693], [6.332, 5.623, 0.085], [0.725, 2.897, 4.891], [6.81, 1.981, 3.371], [3.255, 9.485, 4.643], [2.831, 1.59, 5.428], [9.301, 1.395, 2.88], [6.476, 9.566, 0.643], [3.388, 10.026, 1.768], [4.88, 1.225, 0.689], [2.538, 4.898, 2.7], [1.813, 5.339, 7.658], [10.434, 6.75, 8.76], [0.912, 7.441, 3.793], [5.428, 1.196, 5.438], [3.846, 7.349, 6.885], [8.896, 9.257, 2.689], [8.336, 0.3, 10.066], [6.354, 8.185, 5.991], [5.003, 2.446, 8.238], [2.218, 10.309, 7.239], [8.43, 7.676, 10.164], [0.924, 7.847, 6.689], [0.411, 3.351, 2.454], [1.763, 1.406, 1.837]], "Si": [[4.209, 2.107, 4.787], [6.909, 1.739, 5.024], [5.622, 5.387, 9.072], [8.029, 8.331, 6.434], [3.115, 1.082, 0.793], [6.458, 2.954, 7.615], [0.81, 8.172, 8.323], [8.127, 2.387, 2.364]]}}, "run_times": ["melt and quench on the learned potential PET-MAD-S 1.6 (with VASP's single points, to correct its pressure), 6 runs (99 to 101 atoms): 6,909 to 7,823 s each on 4 vCPUs (AMD EPYC).", "r²SCAN+rVV10 relaxation in VASP, 6 runs (99 to 101 atoms): 261 to 834 s each on 16 vCPUs (AMD EPYC, Intel Xeon).", "r²SCAN response to a field in VASP, 4 runs (99 atoms): 802 to 1,262 s each on 16 vCPUs (AMD EPYC, Intel Xeon).", "r²SCAN+rVV10 force constants in VASP, 4 runs (99 atoms): 453 to 677 s each on 16 vCPUs (AMD EPYC, Intel Xeon).", "r²SCAN+rVV10 elastic constants in VASP, 6 runs (99 to 101 atoms): 781 to 1,045 s each on 16 vCPUs (AMD EPYC, Intel Xeon).", "HSE06 levels in VASP, 4 runs (99 atoms): 161 to 222 s each on 16 vCPUs (AMD EPYC, Intel Xeon).", "r²SCAN optical spectrum in VASP, 4 runs (99 atoms): 442 to 803 s each on 16 vCPUs (AMD EPYC, Intel Xeon)."]}